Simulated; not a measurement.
{"formula": "Ag5BiF8", "space_group": "I-4", "property": "piezoelectric response", "method": {"name": "r²SCAN, from the Berry phases and stresses of strained cells, the Born charges and the vibrations at Γ, at 0 K", "program": "dft", "known_error": "In our tests of r²SCAN on three crystals like wurtzite, d₃₃ was 2 to 20% from the measured one, and a soft crystal's coefficients, or those whose electrons' and atoms' parts largely cancel, can be much further off."}, "notes": ["The coefficients are the independent ones of one domain, in Voigt's notation, with x along a and y in the plane of a and b. e is for a held strain, and d for a free crystal. Both change sign in the inverted crystal.", "The values leave out spin–orbit coupling.", "The remaining notes are on the crystal's structure and ground state.", "r²SCAN puts Cu's and Ag's filled d levels too high, so such a compound's gap is typically 1 to 2 eV too narrow, and can close."], "structure": {"cell": {"a": 7.301, "c": 7.365}, "sites": [["Ag", "2a", 0, 0, 0], ["Ag", "8g", 0.0927, 0.2504, 0.6635], ["Bi", "2c", 0, 0.5, 0.25], ["F", "8g", 0.0478, 0.3214, 0.9834], ["F", "8g", 0.0706, 0.2009, 0.3345]], "relaxed_in": "r²SCAN", "starting_structure": "a guess, made by putting other elements into another crystal's structure, and relaxing or resizing it with learned potentials"}, "values": {"largest_longitudinal_e_C_per_m2": null, "largest_longitudinal_d_pC_per_N": null, "largest_shear_d_pC_per_N": null, "size_of_hydrostatic_d_pC_per_N": null, "largest_longitudinal_g_mV_m_per_N": null, "largest_thickness_coupling_k2_percent": null, "largest_shear_thickness_coupling_k2_percent": null, "largest_clamped_film_e31f_C_per_m2": null, "largest_harvesting_figure_GPa": null, "e_C_per_m2": null, "d_pC_per_N": null}, "ground_state": {"method": "r²SCAN", "program": "dft", "energy_above_hull_meV_per_atom": 1, "magnetic_order": "none"}, "notes_on_the_results": {"notes": ["No reliable coefficients were found. With the atoms free, the lowest eigenvalue of the elastic constants, which counts a shear's constant twice, is −1.1 GPa. That rests on the vibration at 21 cm⁻¹, a small error in which would change it greatly, so the calculation can't tell whether the crystal is mechanically stable. The lowest eigenvalue belongs to the strain ε₄, with x along a and y in the plane of a and b. What the strained cells gave in r²SCAN follows. Those numbers are for a cell that is held in this shape, and don't count as results. Elastic constants, with the atoms free and no field: C₁₁ = 75.2, C₁₂ = 51.6, C₁₃ = 54.8, C₃₃ = 103, C₄₄ = −0.6, C₆₆ = 0.4 and C₁₆ = −2.9 GPa. Piezoelectric stress coefficients, with x along a and y in the plane of a and b: e₁₄ = −0.14, e₁₅ = 0.10, e₃₁ = 0.61 and e₃₆ = 0.03 C/m²."]}, "run_times": {"this_property": ["r²SCAN DFPT Γ-point phonons, permittivity and Born charges with their ground state (14 atoms, 72 k-points, further k-points of its own for the field's response): 75 s on 16 vCPUs (Intel Xeon).", "r²SCAN single point with Berry-phase polarisation, 5 runs (14 atoms, 4×4×4 k-mesh): 6 to 12 s each on 4 vCPUs (AMD EPYC), summing to 46 s.", "Together these used 23 vCPU-minutes."]}}